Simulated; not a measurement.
{"series": "The Σ49 (9-14)[11-2] symmetric tilt boundary in fcc crystals", "what_changes": "the crystal", "about": "These values are gathered from the members' own records, and the series may have further members that aren't given here. A pair of members is compared in the methods that have both. The methods disagree on it if two put it in opposite orders, each by more than any stated margin, and it's otherwise too close to tell if one is within that margin. Signs are counted likewise. A percentage is null where the mean size is within the margin. Agreement between methods doesn't show that they're right.", "quantities": [{"quantity": "the boundary's energy, in J/m²", "methods_and_checks": ["DFT at 0 K in the DFT code, on the lowest form that a search with potentials found, but for any that was set aside. r²SCAN relaxed it, and PBEsol and RPBE are single points, scaled to their own bulk volumes. The parted faces keep the boundary's repeat, with no larger reconstruction, and may keep part of the boundary. This sort missed its lab check, of clean boundaries in metals. The median of three of our higher-energy boundaries stood for a polycrystal. The energies were measured hot, and ours are at 0 K. Works of separation are unchecked."], "members": [{"member": "Al", "r²SCAN": 0.703, "PBEsol": 0.605, "RPBE": 0.532}, {"member": "Cu", "r²SCAN": 1.033, "PBEsol": 1.084, "RPBE": 0.839}, {"member": "Ir", "note": "With all its atoms free, the cleaved cell's thin grains or its second boundary changed, and r²SCAN's work of separation was 4.66 J/m². So the half of it around that boundary was held, which can leave the work a few per cent high.", "r²SCAN": 1.928, "PBEsol": 2.1, "RPBE": 1.759}, {"member": "Rh", "r²SCAN": 1.634, "PBEsol": 1.806, "RPBE": 1.467}], "agreement": {"margin": 0.02, "all methods": {"on_each_member's_sign": {"agree": 4, "disagree": 0}, "on_each_pair's_order": {"agree": 6, "disagree": 0}}, "PBEsol against r²SCAN": {"on_each_member's_sign": {"agree": 4, "disagree": 0}, "on_each_pair's_order": {"agree": 6, "disagree": 0}, "mean_difference": 0.0743, "mean_absolute_difference_as_percent_of_the_mean_size": 9.3, "mean_absolute_difference_in_changes_between_members_as_percent_of_their_mean_size": 21.8}, "RPBE against r²SCAN": {"on_each_member's_sign": {"agree": 4, "disagree": 0}, "on_each_pair's_order": {"agree": 6, "disagree": 0}, "mean_difference": -0.175, "mean_absolute_difference_as_percent_of_the_mean_size": 13.2, "mean_absolute_difference_in_changes_between_members_as_percent_of_their_mean_size": 1.9}}}, {"quantity": "the work of separation, in J/m²", "methods_and_checks": ["DFT at 0 K in the DFT code, on the lowest form that a search with potentials found, but for any that was set aside. r²SCAN relaxed it, and PBEsol and RPBE are single points, scaled to their own bulk volumes. The parted faces keep the boundary's repeat, with no larger reconstruction, and may keep part of the boundary. This sort missed its lab check, of clean boundaries in metals. The median of three of our higher-energy boundaries stood for a polycrystal. The energies were measured hot, and ours are at 0 K. Works of separation are unchecked."], "members": [{"member": "Al", "r²SCAN": 1.6, "PBEsol": 1.77, "RPBE": 1.32}, {"member": "Cu", "r²SCAN": 2.82, "PBEsol": 2.96, "RPBE": 1.96}, {"member": "Ir", "note": "With all its atoms free, the cleaved cell's thin grains or its second boundary changed, and r²SCAN's work of separation was 4.66 J/m². So the half of it around that boundary was held, which can leave the work a few per cent high.", "r²SCAN": 4.68, "PBEsol": 4.94, "RPBE": 3.79}, {"member": "Rh", "r²SCAN": 3.95, "PBEsol": 4.28, "RPBE": 3.1}], "agreement": {"margin": 0.04, "all methods": {"on_each_member's_sign": {"agree": 4, "disagree": 0}, "on_each_pair's_order": {"agree": 6, "disagree": 0}}, "PBEsol against r²SCAN": {"on_each_member's_sign": {"agree": 4, "disagree": 0}, "on_each_pair's_order": {"agree": 6, "disagree": 0}, "mean_difference": 0.225, "mean_absolute_difference_as_percent_of_the_mean_size": 6.9, "mean_absolute_difference_in_changes_between_members_as_percent_of_their_mean_size": 6.4}, "RPBE against r²SCAN": {"on_each_member's_sign": {"agree": 4, "disagree": 0}, "on_each_pair's_order": {"agree": 6, "disagree": 0}, "mean_difference": -0.72, "mean_absolute_difference_as_percent_of_the_mean_size": 22.1, "mean_absolute_difference_in_changes_between_members_as_percent_of_their_mean_size": 17.7}}}, {"quantity": "the excess volume, in Å³/Å²", "methods_and_checks": ["DFT at 0 K in the DFT code, on the lowest form that a search with potentials found, but for any that was set aside. r²SCAN relaxed it, and PBEsol and RPBE are single points, scaled to their own bulk volumes. The parted faces keep the boundary's repeat, with no larger reconstruction, and may keep part of the boundary. This sort missed its lab check, of clean boundaries in metals. The median of three of our higher-energy boundaries stood for a polycrystal. The energies were measured hot, and ours are at 0 K. Works of separation are unchecked."], "members": [{"member": "Al", "r²SCAN": 0.48}, {"member": "Cu", "r²SCAN": 0.3}, {"member": "Ir", "note": "With all its atoms free, the cleaved cell's thin grains or its second boundary changed, and r²SCAN's work of separation was 4.66 J/m². So the half of it around that boundary was held, which can leave the work a few per cent high.", "r²SCAN": 0.42}, {"member": "Rh", "r²SCAN": 0.36}]}]}